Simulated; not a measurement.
{"formula": "Rh2ZrIn", "space_group": "Fm-3m", "property": "magnetocrystalline anisotropy and orbital moments", "method": {"name": "r²SCAN with spin–orbit coupling, by second variation with a local stand-in for r²SCAN's exchange–correlation kernel in the spins' response", "program": "dft", "known_error": "We haven't tested its orbital moments against measurements."}, "notes": ["Orbital moments are means over a site's atoms, within atomic spheres, in second variation, and positive where parallel to the atom's spin.", "The finest k-mesh has 512 points, with 50 empty bands and a smearing of 0.1 eV."], "caution": "The crystal's structure or ground state is in some doubt; see the notes after the results.", "structure": {"cell": {"a": 6.471}, "sites": [["Rh", "8c", 0.25, 0.25, 0.25], ["Zr", "4a", 0, 0, 0], ["In", "4b", 0.5, 0.5, 0.5]], "relaxed_in": "r²SCAN", "starting_structure": "a calculated one from the Open Quantum Materials Database"}, "values": {"anisotropy_constant_MJ_per_m3": null, "spin_magnetisation_T": 0.08, "orbital_moments_μB": {"spins along a": {"Rh": 0.007}}}, "ground_state": {"method": "r²SCAN", "program": "dft", "energy_above_hull_meV_per_atom": 25, "magnetic_order": "ferromagnetic", "kind_of_order_is_decided_in_this_method": false}, "notes_on_the_results": {"notes": ["Spin–orbit coupling is added to the collinear state by second variation. In r²SCAN the spin moments within atomic spheres are Rh 0.22 μB.", "The crystal and its order are cubic, so to second order in the coupling no direction is favoured. The fourth-order constant that is left isn't calculated. In a metal it is usually some hundredths of a MJ/m³, but can be much more where an atom has a large orbital moment.", "The remaining notes are on the crystal's structure and ground state.", "The crystal lies 25 meV per atom above another structure of this formula, one from OQMD in space group I4/mmm.", "The magnetic order is undecided, since the lowest states are too close to rank with confidence. DFT often gives a metal weak moments that the real one lacks, so this one's may not be real."]}, "run_times": {"this_property": ["r²SCAN single point with force-theorem magnetic anisotropy (4 atoms, 8×8×8 k-mesh, spin-polarised): 13 s on 4 vCPUs (AMD EPYC)."]}}